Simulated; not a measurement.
{"formula": "La2MgIn5", "space_group": "I4/mmm", "property": "plasma frequency and Fermi velocity", "method": {"name": "r²SCAN", "program": "The DFT code and BoltzTraP2 26.3.1", "known_error": "In our tests on 28 metals, its plasma frequencies missed the measured ones by 13% in the median and were mostly too high, most of all in the magnets Fe and FeSn, at 1.7 and 2.6 times the measured."}, "notes": ["BoltzTraP2 interpolated the bands from 1470 irreducible k-points. The sums over the Fermi surface are at 300 K, without spin–orbit coupling. The plasma frequency is Drude's, unscreened. All electrons are taken to have one mean free path λ, which isn't calculated. Correlations that make electrons heavier are left out."], "values": {"plasma_frequency_eV": 4.62, "rms_fermi_velocity_1e5_m_per_s": 7.15, "resistivity_times_mean_free_path_1e-16_ohm_m2": 17.8, "lowest_plasma_frequency_eV": 4.46, "highest_plasma_frequency_eV": 4.7, "resistivity_times_mean_free_path_along_best_axis_1e-16_ohm_m2": 17.1, "resistivity_times_mean_free_path_along_worst_axis_1e-16_ohm_m2": 19.4}, "structure": {"cell": {"a": 6.75, "c": 9.428}, "sites": [["La", "4c", 0, 0.5, 0], ["Mg", "2a", 0, 0, 0], ["In", "2b", 0, 0, 0.5], ["In", "8f", 0.25, 0.25, 0.25]], "relaxed_in": "r²SCAN", "starting_structure": "a calculated one from the Alexandria database"}, "ground_state": {"method": "r²SCAN", "program": "dft", "energy_above_hull_meV_per_atom": 24, "magnetic_order": "none"}, "notes_on_the_results": {"notes": ["The plasma frequency is 4.70 eV in the ab plane and 4.46 along c, with a root mean square of 4.62. On their own k-mesh, these sums have 0.43 states per eV and atom at the Fermi level.", "The resistivity times λ is 17.1 × 10⁻¹⁶ Ω m² in the ab plane and 19.4 along c, with a harmonic mean of 17.8."]}, "run_times": {"this_property": ["r²SCAN single point with band energies, 2 runs (8 atoms, 192 k-points): 13 s (bands at 40 k-points) and 20 s (bands at 102 k-points) on 4 vCPUs (AMD EPYC).", "r²SCAN single point with band energies, 7 runs (8 atoms, 192 k-points): from 11 s (bands at 244 k-points) to 33 s (bands at 1,470 k-points) on 16 vCPUs (AMD EPYC), summing to 2.2 min.", "BoltzTraP2, band interpolation and Boltzmann transport, 5 runs (8 atoms, 4 bands): from 4 s (40 irreducible k-points) to 20 s (1,470 irreducible k-points) on 4 vCPUs (AMD EPYC), summing to 45 s.", "Together these used 40 vCPU-minutes."]}}